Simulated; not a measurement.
{"formula": "LaRhGe", "space_group": "P2_1/c", "property": "electric field gradients and quadrupole couplings", "method": {"name": "r²SCAN", "program": "dft", "known_error": "In our tests on 74 crystals, 83 quadrupole couplings of various elements lay typically 10% from the measured ones, and within 25% four times in five, though small ones can be far off."}, "notes": ["The gradients are for atoms at rest. Vzz is the tensor's principal value of largest size. A coupling is the size of eQVzz/h, for the isotope's tabulated quadrupole moment Q (Stone, IAEA, INDC(NDS)-0833, 2021).", "The remaining notes are on the crystal's structure and ground state.", "The crystal lies 116 meV per atom above another structure of this formula, one from Alexandria in space group P2_1/c too but with its atoms arranged differently."], "caution": "Some of these results are doubtful; see the notes after them.", "values": {"sites": {"La": {"Vzz_1e21_V_per_m2": -6.89, "asymmetry": 0.77, "Vzz_axis": "at 60° to its shortest bond (to Rh)", "isotope": "139La", "quadrupole_coupling_size_MHz": 34.3, "highest_NQR_line_MHz": 6.89}, "Rh": {"Vzz_1e21_V_per_m2": 5.31, "asymmetry": 0.74}, "Ge": {"Vzz_1e21_V_per_m2": 3.2, "asymmetry": 0.6, "isotope": "73Ge", "quadrupole_coupling_size_MHz": 15.1, "highest_NQR_line_MHz": 2.45}}}, "structure": {"cell": {"a": 6.003, "b": 6.588, "c": 7.416, "beta": 115.72}, "sites": [["La", "4e", 0.2078, 0.1492, 0.3731], ["Rh", "4e", 0.2541, 0.6068, 0.5786], ["Ge", "4e", 0.355, 0.5944, 0.2867]], "relaxed_in": "r²SCAN", "starting_structure": "a calculated one from the Alexandria database"}, "ground_state": {"method": "r²SCAN", "program": "dft", "energy_above_hull_meV_per_atom": 116, "magnetic_order": "none"}, "notes_on_the_results": {"notes": ["At Rh and Ge, a coarser mesh of k-points may change the gradient by up to a quarter, or by 0.04 × 10²¹ V/m² where it is small."]}, "run_times": {"this_property": ["r²SCAN single point with electric field gradients, 2 runs (12 atoms): 18 s (350 k-points) and 37 s (720 k-points) on 16 vCPUs (AMD EPYC)."]}}